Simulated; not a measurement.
{"film": "HfSi", "face": "HfSi(210)", "precursor": "Hf(CH3O)(MeCp)2(CH3)", "co_reactants": ["SiCl4", "H2"], "abbreviations": {"MeCpH": "1-methylcyclopentadiene, C6H8", "MeCp": "methylcyclopentadienyl, C6H7"}, "about": "A calculated cycle of thermal atomic layer deposition (ALD), in growth on one face of the film itself, so it says nothing of nucleation on another material. Its values are calculated, and use a measurement only where they say so. The precursor and the process may never have been tried, and volatility wasn't calculated. * marks an adsorbed species, (g) a gas and (s) a solid. Formulas show which atoms are joined, and no multiple bonds.", "caveat": "In rev-vdW-DF2's tests of this slab with Cl, CO and an adatom, a finer k-mesh than the energies' moved an energy of adsorption by up to 0.004 eV (0.2%), a wider cell (where the site was the same) by 0.009 eV (0.5%), and more held layers by 0.07 eV (4.1%), where the percentages are of those energies' mean size.", "series": ["Thermal ALD on HfSi(210) with SiCl4 and then H2, in which the metal's precursor changes", "Thermal ALD on HfSi(210) from Hf(CH3O)(MeCp)2(CH3), in which the co-reactant changes", "Thermal ALD from Hf(CH3O)(MeCp)2(CH3) and SiCl4 and then H2, in which the film or its face changes"], "conditions": "Hf(CH3O)(MeCp)2(CH3) at 10 Pa for 2 s, then SiCl4 at 100 Pa for 10 s, then H2 at 100 Pa for 10 s, each followed by 5 s in vacuum.", "method": {"slab": "The slab was cut from the crystal at rev-vdW-DF2's lattice (a = 6.878, b = 3.778, c = 5.234 Å), and is 6.0 Å thick, with its lowest 42% of atoms held and Si outermost. In rev-vdW-DF2 it had the lowest surface energy of 39 endings of 9 low-index faces that aren't polar, each in its smallest cell, at chemical potentials midway between those of the film's equilibria with its two neighbouring solids.", "dft": "Plane-wave PAW DFT in our DFT code. Each adsorbed fragment and each step was calculated alone on a slab about 11 to 14 Å wide. Learned potentials proposed poses and paths, and rev-vdW-DF2 gave the structures and the adsorbates' harmonic vibrations. r²SCAN+rVV10, optB88-vdW and RPBE are single points on those. optB88-vdW is close kin to rev-vdW-DF2, so their agreement shows little. RPBE has no dispersion, and can leave a molecule unbound on those structures, which acts as a false barrier to its landing, so its kinetics means little for bulky precursors.", "network": "The steps were listed by rule: the loss of each ligand, the scissions of small fragments, chosen transfers of H and of ligands, and the ways to volatile products. A step outside that list may be faster. A metal complex or silane that any of our cycles doses is taken only in the pose in which it lands, even where a step makes it on the face. Some have a form that is lower by 0.2 to about 2 eV, so such a step can be far too slow. A larger ligand breaks down only by the one or two routes that a rough search with the learned potential PET-MAD found easiest, and takes H in one order. That choice matters: for one Ru precursor, adding other cycles' carbon fragments cut the growth 7 to 600 times, and the precursor's own deposition thousands of times.", "rates": "Harmonic transition-state theory, on the adsorbates' own modes less a saddle's lowest, with those under 50 cm⁻¹ raised to that, and ideal gases with their full entropy. There's no tunnelling, and equivalent paths count once. Diffusion and a molecule's landing in its adsorbed state are assumed to have no barrier. An atom joins or leaves a solid, with no barrier, as a bare adatom. On a flat face a lone one usually lies well above the solid, so the last ligand may leave more easily at a real step or island. A metal atom can also do so with one of the face's O, as at a kink, and in a further run with one halogen. Either can give etching, which may or may not be real. Where DFT's layers of a compound film's own elements, or of Al or Zn, gather into islands, atoms also pass straight between those and the solids, which can speed etching as well as growth, though a step's values are a lone adatom's. Other atoms first have to leave theirs.", "simulation": "Our own mean-field rate equations, with 15 sites a nm² and nothing fitted to measurements, ran from the clean face for up to 100 cycles. Residues can go on building up for thousands, so even a growth that isn't marked as still changing may later fall, or stop. By-products never return, one with a metal, Si or B but no C or H leaves no faster than its vapour pressure in that functional allows (where it isn't also a reactant, and the calculated solids and 100 Pa of O2 can make it up; RPBE's is often many powers of ten above the others', and can give false etching), and the face keeps its structure. In a cycle, residues stay on top and block the face, and a solid that their chemical potentials favour is only noted. The precursor was also run by itself, on the steps that all its cycles on this face share, and once more with its metal's carbides, nitrides, oxides and phosphides free to grow and one atomic layer of the film within reach. Any carbon of its own can also become graphite, with no barrier, in a third such run, and in no other. In those three its own O, and its N except on a nitride, are crowded as its other fragments are. No other solid has a surface of its own, so the model can miss the growth of an oxide that ends a real window. The cycles ended sooner only where they repeated exactly, or were very slow to integrate. Any others are marked as still changing if their deposit varied by over 5% plus 0.005 atoms a nm² in the last 30, unless they swing. A swing's mean can depend on the time steps. The metal and each calculated compound of the film's two elements can grow, with no barrier to nucleation or to mixing, though a bare metal atom reaches a compound only through its pure solid, and one atomic layer of the earlier film can react in each cycle, or in the whole of a reactant's run by itself. Many windows rest on that depth. Si or B that nothing takes up stays adsorbed, so its dose limits itself by assumption. Bare foreign adatoms that are under 1e-20 a site name no solid, unless the face also holds islands of them, or bare carbon chains.", "crowding": "A fragment's binding weakens as in DFT's layers of it, or of one with the same two or more atoms other than H, and steeply beyond the densest, which a small cell can make too sharp for a large ligand. Any other, and NH3, is raised by the layer's spreading pressure times its van der Waals footprint, and if it's volatile by at most its binding. Any attraction in DFT's layers is left out, unless single atoms gather into islands. A gas with a calculated vapour pressure counts as volatile above 1e-4 Pa, a sharp switch that can itself start or stop the growth. Only this cycle's own layers lend their curves, so another cycle on this face may crowd the same fragment differently. A molecule that may lie on top of the layer takes almost no room, so one that evaporates slowly can pile up past a layer. A metal complex's saddle is raised as its reactants are, and any other by the mean of its two sides. There are no hydrogen bonds between unlike species, so NH3 and H2O are hindered too much. In 5678 of our rev-vdW-DF2 calculations of a fragment or a saddle in a layer of another, made after this rule was chosen, the mean rise was 0.52 eV, and 0.80 eV by this rule, whose mean error was 0.50 eV (77% of the rises' mean size). 40% of those layers were of O, CO, Cl or F, and 75% on pure metals. A full layer can jam, since a step's products need their whole size in it, which can give a false lack of growth. Growth can be very sensitive to those sizes: making one residue 7% smaller cut one cycle's a hundredfold, and giving fragments that differ only in H their own sizes, in place of one, moved some onsets by over 200 K, in several functionals alike. The model also assumes that H crowds only H, that bare metal atoms crowd only each other, that a co-reactant's own O, N, halogen, Si, B, Al or Zn species crowd only each other (but for O beside a halide or oxide precursor), and that all the rest crowd each other. In DFT's layers those groups do crowd each other. The assumption stands in for a real layer's defects and for reactions on top of it, so the groups' amounts can add up to more than a real face holds. One further run has a single group. Where a layer was calculated in two cells, and its lone fragment binds more strongly in the wider one than in the narrower, that gain is left out, as is any smaller repulsion."}, "checks_against_measurements": ["This model missed our pass mark against published processes (70% of each outcome right, and temperatures within 50 K, better than guessing their median and 75% in order). So did an earlier version, whose cases guided its changes. It ran at its own doses, on flat faces, and is fitted to no case, but wasn't built blind to any. Growth counted, self-limited or not, at any temperature that the paper tried, unless one foreign solid stayed favoured. The figures are rev-vdW-DF2's. Its new cases are too few for a pass. Of 6 processes that grew the metal, it grew it in 3, but all of those are just old cases with one more dose. In 6 that grew an oxide or a nitride, it grew no metal, but nothing else either. For 7 precursors, its temperatures of decomposition were a mean 219 K from the published ones (42% of the absolute temperature; +162 K with its sign), or 120 K (23%; +40 K) if their carbon can become graphite, against 85 K for guessing their median. Many of the published ones are only upper bounds, and one is disputed. On the old cases, which are no test of the changes, it grew the metal in 19 of the 24 that did (RPBE in 4, and rev-vdW-DF2 in 2 if every adsorbate crowds every other), and wrongly in 3 of the 11 that didn't. It was off by 78 K (16%; +58 K) in 18 lowest reported temperatures of growth, against 47 K for guessing, and by 267 K (50%; +255 K) in 8 of decomposition, or 126 K (24%; +37 K) with graphite, against 86 K. Temperatures outside 50 to 650 °C count as those ends, and without graphite 9 of the 15 precursors didn't decompose below 650 °C. Most of the processes that grew the metal burn the ligands of Ru, Rh or Ir, and none confirms the model's growth from a chloride, or of a silicide or an aluminide.", "The model also missed our pass mark on published processes for Co, Cu, Ni, Pt, W and four nitrides, with no silicide or aluminide among them. They were listed beforehand, but the model was then changed after runs on closely related cycles, and a few weren't calculated. In rev-vdW-DF2 it grew the metal in 13 of 15 that did (7 if every adsorbate crowds every other, and 4 in RPBE), though two of those were only a Cu precursor's own decomposition. The count stayed at 13 until more of nitrogen's steps were added, which made it 14, but that came after these results had been seen, so the gain is no test. It grew the metal in just 2 of 12 more that had been set aside as poorer tests. It grew a conducting nitride in 2 of 10 that did, and only from 450 °C. Of 28 that gave an oxide, another nitride or nothing, it wrongly grew the conductor in 11 (4 with that crowding), and nothing in 14. With O₂ or O₃ as the only co-reactant, all 12 processes of Co, Cu, Ni and W really gave oxides, but it gave the metal in 7. It was off by a mean 122 K (23% of the absolute temperature; +89 K with its sign) in 11 lowest reported temperatures of growth, most of all on the nitrides, against 79 K for guessing their median. In 11 temperatures of decomposition, many only bounds and none on Cu or Ni, it was off by 264 K (51%; +264 K), or 135 K (26%; +84 K) with graphite, against 66 K. Those figures count as 650 °C the 2 that didn't grow below that, and the 7 that didn't decompose (1 with graphite).", "Against the tabulated enthalpies of 26 whole reactions of 12 precursors (halides, carbonyls and RuO₄), for each molecule of precursor, the mean absolute error was 1.57 eV (47% of the mean size) in rev-vdW-DF2, 1.59 (47%) in r²SCAN+rVV10, 1.94 (57%) in optB88-vdW and 1.76 (52%) in RPBE. Every one was too far uphill in every method, so the methods' spread doesn't show this error. VASP repeated three of them in all but RPBE, and was a further 0.05 to 0.36 eV uphill (2% to 13% of the error). In rev-vdW-DF2, 93 differences between them of over 0.3 eV (5.1 on average) were 15% off, and 95% had the right sign. So rev-vdW-DF2 missed our pass mark (0.5 eV and 15%). For 3 that burn two precursors' ligands, the mean absolute error was 5.53 eV (8.9% of the mean size) in rev-vdW-DF2, 4.46 (7.1%) in r²SCAN+rVV10, 5.67 (9.1%) in optB88-vdW and 4.88 (7.8%) in RPBE. So rev-vdW-DF2 missed our pass mark (the same).", "Against 15 barriers of small molecules on Ru, Rh, Ir and NiAl, derived from measurements (three are those of functionals that match molecular beams, one of them RPBE), the mean absolute error was 0.41 eV (46% of the mean size) in rev-vdW-DF2, 0.50 (55%) in r²SCAN+rVV10, 0.35 (39%) in optB88-vdW and 0.16 (18%) in RPBE. On average rev-vdW-DF2 put the 7 from the gas 0.56 eV (77%) too low, the 5 splittings on the surface 0.29 eV (31%) too low and the 3 recombinations 0.28 eV (22%) too high. In rev-vdW-DF2, 29 differences between them of over 0.2 eV (0.87 on average) were 58% off, and 86% had the right sign. So rev-vdW-DF2 missed our pass mark (0.2 eV and 25%, with differences under 50% off and 85% right in sign). RPBE met it. Trends between faces are barely tested. No measured case had a halogen, a precursor or a large ligand, or was on Mo or a silicide.", "Against 9 binding energies of H, O and small molecules on Ru, Rh and Ir, derived from measurements, the mean absolute error was 0.33 eV (29% of the mean size) in rev-vdW-DF2, 0.49 (43%) in r²SCAN+rVV10, 0.33 (29%) in optB88-vdW and 0.29 (25%) in RPBE. In rev-vdW-DF2, all of them were too strong. RPBE's error is mostly that of NH₃ and two alkanes, which it binds too weakly or not at all. In rev-vdW-DF2, 7 differences between them of over 0.2 eV (0.61 on average) were 25% off, and 100% had the right sign. So rev-vdW-DF2 missed our pass mark (0.2 eV and 25%, with differences under 50% off and 85% right in sign). Trends between faces are barely tested. No measured case had a halogen, a precursor or a large ligand, or was on Mo or a compound."], "this_network": {"fragments": 126, "steps": {"with a saddle": 185, "with no saddle on their lowest proposed path": 1, "with an estimated top": 5, "dropped, since a fragment of theirs falls apart by itself": 3, "left out for want of a value": 1}, "layers": 17, "left_out": ["SiCl* + H* → HCl* + Si*"]}, "how_steps_are_given": "Each functional's list is the reaction energy and the barrier (electronic, in eV), and log10 of the rate constant per second at 200, 300 and 400 °C. All are for the bare face, and count from reactants that lie apart, so crowding changes them. A rate is the constant times each reactant's coverage, and a landing's is for one site at its dose's pressure. The bonds and the prefactor are rev-vdW-DF2's, and the prefactor goes with the electronic barrier at 300 °C. The lists of fastest steps rank only scissions, chosen transfers and desorption, and not additions or most other reverse steps, which may be faster.", "cycle": {"simulation": "rev-vdW-DF2's at 400 °C", "outcome": "no growth of HfSi, with solid HfO2 favoured", "route": "A closed route for one unit of film, which doesn't run at any useful rate. It's pieced together from the commonest steps in any of that simulation's cycles, with a preference for taking up a co-reactant and for ordinary by-products. On balance this route takes up no H2.", "net": {"reaction": "Hf(CH3O)(MeCp)2(CH3)(g) + SiCl4(g) → HfSi(s) + 2 cyclo[C(CH2)CHCHCHCH](g) + CO(g) + CH4(g) + 4 HCl(g)", "electronic energy, and free energy at 200, 300 and 400 °C with each gas at 1 bar, in eV": {"rev-vdW-DF2": [8.48, 3.74, 2.89, 2.03], "r²SCAN+rVV10": [9.33, 4.6, 3.74, 2.89], "optB88-vdW": [8.76, 4.02, 3.17, 2.32], "RPBE": [7.09, 2.36, 1.5, 0.65]}, "agreement": "The functionals agree on the sign at 300 °C, where they differ by up to 2.24 eV, or 79% of its mean size."}, "doses": [{"dose": "Hf(CH3O)(MeCp)2(CH3)", "sum": "Hf(CH3O)(MeCp)2(CH3)(g) → Hf(cyclo[C(CH2)CHCHCHCH])* + cyclo[C(CH2)CHCHCHCH](g) + CO(g) + 2 H2(g) + CH4(g)", "steps": [{"step": "Hf(CH3O)(MeCp)2(CH3)(g) → Hf(CH3O)(MeCp)2(CH3)*", "rev-vdW-DF2": [-1.9, 0.0, 3.6, 3.6, 3.5], "r²SCAN+rVV10": [-2.08, 0.0, 3.6, 3.6, 3.5], "optB88-vdW": [-2.05, 0.0, 3.6, 3.6, 3.5], "RPBE": [0.29, 0.29, -8.7, -8.0, -7.4]}, {"step": "Hf(CH3O)(MeCp)2(CH3)* → Hf(MeCp)2(CH3)* + CH3O*", "note": "Its top is the highest of several saddles.", "rev-vdW-DF2": [-0.1, 0.37, 8.8, 9.4, 9.9], "r²SCAN+rVV10": [0.01, 0.38, 8.6, 9.3, 9.7], "optB88-vdW": [0.05, 0.38, 8.6, 9.3, 9.8], "RPBE": [0.04, 0.44, 7.9, 8.7, 9.3], "bonds_at_the_saddle": "Hf–O 3.04 Å", "log10_prefactor": 12.6}, {"step": "Hf(MeCp)2(CH3)* → Hf(MeCp)(CH3)* + (MeCp)*", "rev-vdW-DF2": [-0.48, 0.35, 9.2, 9.8, 10.3], "r²SCAN+rVV10": [-0.41, 0.37, 9.0, 9.7, 10.2], "optB88-vdW": [-0.46, 0.31, 9.6, 10.2, 10.6], "RPBE": [-0.84, 0.3, 9.8, 10.3, 10.7], "bonds_at_the_saddle": "Hf–C 2.85 Å", "log10_prefactor": 12.9}, {"step": "Hf(MeCp)(CH3)* → Hf(MeCp)* + CH3*", "rev-vdW-DF2": [0.99, 1.41, -1.7, 0.9, 2.7], "r²SCAN+rVV10": [1.12, 1.6, -3.7, -0.7, 1.3], "optB88-vdW": [1.05, 1.39, -1.5, 1.1, 2.9], "RPBE": [1.06, 1.38, -1.4, 1.2, 3.0], "bonds_at_the_saddle": "Hf–C 3.91 Å", "log10_prefactor": 13.3}, {"step": "Hf(MeCp)* → Hf(cyclo[C(CH2)CHCHCHCH])* + H*", "rev-vdW-DF2": [0.05, 0.71, 6.0, 7.0, 7.8], "r²SCAN+rVV10": [-0.01, 0.73, 5.8, 6.9, 7.6], "optB88-vdW": [0.08, 0.77, 5.4, 6.5, 7.4], "RPBE": [0.21, 0.97, 3.2, 4.7, 5.8], "bonds_at_the_saddle": "C–H 1.64 Å", "log10_prefactor": 13.3}, {"step": "(MeCp)* → cyclo[C(CH2)CHCHCHCH]* + H*", "rev-vdW-DF2": [0.27, 1.03, 2.9, 4.5, 5.7], "r²SCAN+rVV10": [0.28, 1.1, 2.1, 3.9, 5.1], "optB88-vdW": [0.34, 1.11, 2.0, 3.8, 5.1], "RPBE": [0.5, 1.3, 0.0, 2.2, 3.7], "bonds_at_the_saddle": "C–H 1.70 Å", "log10_prefactor": 13.6}, {"step": "cyclo[C(CH2)CHCHCHCH]* → cyclo[C(CH2)CHCHCHCH](g)", "rev-vdW-DF2": [2.49, 2.49, -7.2, -2.7, 0.4], "r²SCAN+rVV10": [2.63, 2.63, -8.7, -4.0, -0.7], "optB88-vdW": [2.45, 2.45, -6.8, -2.4, 0.7], "RPBE": [1.21, 1.21, 6.4, 8.5, 10.0], "log10_prefactor": 19.2}, {"step": "CH3O* → HCHO* + H*", "rev-vdW-DF2": [0.56, 1.4, -1.4, 0.8, 2.5], "r²SCAN+rVV10": [0.54, 1.48, -2.3, 0.1, 1.9], "optB88-vdW": [0.67, 1.49, -2.4, 0.0, 1.8], "RPBE": [0.94, 1.83, -6.1, -3.0, -0.8], "bonds_at_the_saddle": "C–H 1.71 Å", "log10_prefactor": 13.1}, {"step": "HCHO* → HCO* + H*", "rev-vdW-DF2": [0.21, 0.77, 6.5, 7.7, 8.6], "r²SCAN+rVV10": [0.25, 0.86, 5.5, 6.9, 7.9], "optB88-vdW": [0.24, 0.79, 6.2, 7.5, 8.4], "RPBE": [0.33, 0.85, 5.6, 7.0, 8.0], "bonds_at_the_saddle": "C–H 1.72 Å", "log10_prefactor": 14.4}, {"step": "HCO* → CO* + H*", "rev-vdW-DF2": [0.21, 0.62, 7.9, 8.9, 9.6], "r²SCAN+rVV10": [0.24, 0.68, 7.3, 8.4, 9.2], "optB88-vdW": [0.22, 0.67, 7.4, 8.5, 9.3], "RPBE": [0.24, 0.64, 7.7, 8.7, 9.5], "bonds_at_the_saddle": "C–H 1.50 Å", "log10_prefactor": 14.4}, {"step": "CO* → CO(g)", "rev-vdW-DF2": [1.43, 1.43, 1.8, 4.3, 6.0], "r²SCAN+rVV10": [1.51, 1.51, 0.9, 3.6, 5.4], "optB88-vdW": [1.39, 1.39, 2.2, 4.6, 6.3], "RPBE": [0.83, 0.83, 8.2, 9.6, 10.5], "log10_prefactor": 16.9}, {"step": "CH3* + H* → CH4*", "rev-vdW-DF2": [-0.56, 0.55, 8.2, 9.2, 10.0], "r²SCAN+rVV10": [-0.59, 0.57, 8.0, 9.0, 9.8], "optB88-vdW": [-0.64, 0.49, 8.8, 9.7, 10.4], "RPBE": [-0.9, 0.29, 10.9, 11.5, 11.9], "bonds_at_the_saddle": "C–H 1.72 Å", "log10_prefactor": 14.1}, {"step": "CH4* → CH4(g)", "rev-vdW-DF2": [0.3, 0.3, 11.5, 11.9, 12.1], "r²SCAN+rVV10": [0.36, 0.36, 10.8, 11.3, 11.6], "optB88-vdW": [0.32, 0.32, 11.3, 11.7, 12.0], "RPBE": [-0.07, 0.0, 13.0, 13.1, 13.1], "log10_prefactor": 14.5}, {"step": "2 H* → H2*", "times": "2", "rev-vdW-DF2": [0.09, 0.67, 6.5, 7.7, 8.6], "r²SCAN+rVV10": [0.1, 0.71, 6.1, 7.4, 8.3], "optB88-vdW": [0.05, 0.66, 6.6, 7.8, 8.6], "RPBE": [-0.03, 0.62, 7.1, 8.2, 9.0], "bonds_at_the_saddle": "H–H 1.29 Å", "log10_prefactor": 13.6}, {"step": "H2* → H2(g)", "times": "2", "rev-vdW-DF2": [0.38, 0.38, 11.0, 11.6, 11.9], "r²SCAN+rVV10": [0.44, 0.44, 10.4, 11.1, 11.5], "optB88-vdW": [0.37, 0.37, 11.2, 11.7, 12.1], "RPBE": [0.18, 0.18, 13.0, 13.1, 13.1], "log10_prefactor": 14.9}]}, {"dose": "SiCl4", "sum": "SiCl4(g) → 4 Cl* + Si*", "steps": [{"step": "SiCl4(g) → SiCl4*", "rev-vdW-DF2": [-0.64, 0.0, 4.8, 4.8, 4.7], "r²SCAN+rVV10": [-0.68, 0.0, 4.8, 4.8, 4.7], "optB88-vdW": [-0.73, 0.0, 4.8, 4.8, 4.7], "RPBE": [0.19, 0.19, -0.7, -0.1, 0.4]}, {"step": "SiCl4* → SiCl3* + Cl*", "rev-vdW-DF2": [-2.24, 0.23, 10.1, 10.5, 10.8], "r²SCAN+rVV10": [-2.12, 0.33, 9.1, 9.7, 10.1], "optB88-vdW": [-2.25, 0.26, 9.8, 10.3, 10.6], "RPBE": [-1.84, 0.45, 7.8, 8.6, 9.1], "bonds_at_the_saddle": "Si–Cl 2.08 Å", "log10_prefactor": 12.5}, {"step": "SiCl3* → SiCl2* + Cl*", "rev-vdW-DF2": [-0.35, 0.08, 12.0, 12.1, 12.2], "r²SCAN+rVV10": [-0.3, 0.12, 11.6, 11.8, 12.0], "optB88-vdW": [-0.35, 0.07, 12.1, 12.2, 12.3], "RPBE": [-0.27, 0.07, 12.1, 12.3, 12.3], "bonds_at_the_saddle": "Si–Cl 2.87 Å", "log10_prefactor": 12.8}, {"step": "SiCl2* → SiCl* + Cl*", "rev-vdW-DF2": [-0.29, 0.1, 11.8, 12.0, 12.1], "r²SCAN+rVV10": [-0.3, 0.17, 11.0, 11.3, 11.5], "optB88-vdW": [-0.36, 0.06, 12.1, 12.3, 12.4], "RPBE": [-0.42, 0.11, 11.7, 11.9, 12.0], "bonds_at_the_saddle": "Si–Cl 2.88 Å", "log10_prefactor": 12.8}, {"step": "SiCl* → Cl* + Si*", "rev-vdW-DF2": [-0.46, 0.15, 11.3, 11.6, 11.8], "r²SCAN+rVV10": [-0.58, 0.17, 11.1, 11.4, 11.6], "optB88-vdW": [-0.44, 0.18, 11.0, 11.3, 11.5], "RPBE": [-0.55, 0.18, 10.9, 11.3, 11.5], "bonds_at_the_saddle": "Si–Cl 2.59 Å", "log10_prefactor": 12.9}]}, {"dose": "H2", "sum": "Hf(cyclo[C(CH2)CHCHCHCH])* + 2 H2(g) + 4 Cl* + Si* → HfSi(s) + cyclo[C(CH2)CHCHCHCH](g) + 4 HCl(g)", "steps": [{"step": "H2(g) → H2*", "times": "2", "rev-vdW-DF2": [-0.38, 0.0, 5.8, 5.7, 5.7], "r²SCAN+rVV10": [-0.44, 0.0, 5.8, 5.7, 5.7], "optB88-vdW": [-0.37, 0.0, 5.8, 5.7, 5.7], "RPBE": [-0.18, 0.0, 5.5, 5.4, 5.4]}, {"step": "H2* → 2 H*", "times": "2", "rev-vdW-DF2": [-0.09, 0.58, 7.4, 8.3, 8.9], "r²SCAN+rVV10": [-0.1, 0.61, 7.2, 8.1, 8.7], "optB88-vdW": [-0.05, 0.62, 7.1, 8.0, 8.7], "RPBE": [0.03, 0.65, 6.7, 7.7, 8.4], "bonds_at_the_saddle": "H–H 1.29 Å", "log10_prefactor": 13.4}, {"step": "Hf(cyclo[C(CH2)CHCHCHCH])* + H* → Hf(MeCp)*", "rev-vdW-DF2": [-0.05, 0.66, 6.2, 7.4, 8.3], "r²SCAN+rVV10": [0.01, 0.74, 5.4, 6.7, 7.7], "optB88-vdW": [-0.08, 0.69, 5.9, 7.2, 8.1], "RPBE": [-0.21, 0.76, 5.2, 6.6, 7.6], "bonds_at_the_saddle": "C–H 1.64 Å", "log10_prefactor": 13.2}, {"step": "Hf(MeCp)* → Hf* + (MeCp)*", "rev-vdW-DF2": [1.47, 2.0, -8.2, -4.5, -1.9], "r²SCAN+rVV10": [1.81, 2.29, -11.3, -7.1, -4.1], "optB88-vdW": [1.44, 1.93, -7.4, -3.9, -1.4], "RPBE": [1.75, 2.21, -10.4, -6.3, -3.5], "bonds_at_the_saddle": "Hf–C 3.35 Å", "log10_prefactor": 13.1}, {"step": "(MeCp)* → cyclo[C(CH2)CHCHCHCH]* + H*", "values": "as above"}, {"step": "cyclo[C(CH2)CHCHCHCH]* → cyclo[C(CH2)CHCHCHCH](g)", "values": "as above"}, {"step": "Cl* + H* → HCl(g)", "times": "4", "note": "No minimum was found for HCl*, whose pieces stand for it.", "rev-vdW-DF2": [1.99, 1.99, -5.9, -2.2, 0.3], "r²SCAN+rVV10": [2.1, 2.1, -7.0, -3.1, -0.4], "optB88-vdW": [2.07, 2.07, -6.7, -2.9, -0.2], "RPBE": [1.53, 1.53, -0.9, 1.9, 3.8], "log10_prefactor": 15.3}, {"step": "Hf* → Hf(s)", "reaction_energy_eV": {"rev-vdW-DF2": -1.46, "r²SCAN+rVV10": -1.71, "optB88-vdW": -1.49, "RPBE": -1.51}}, {"step": "Hf(s) + Si* → HfSi(s)", "reaction_energy_eV": {"rev-vdW-DF2": -1.74, "r²SCAN+rVV10": -1.95, "optB88-vdW": -1.7, "RPBE": -1.73}}]}]}, "competing_reactions": {"fastest_steps_of_each_reactant_and_ligand": {"Hf(CH3O)(MeCp)2(CH3)*": [{"step": "Hf(CH3O)(MeCp)2(CH3)* → Hf(MeCp)2(CH3)* + CH3O*", "values": "as above"}, {"step": "Hf(CH3O)(MeCp)2(CH3)* → Hf(CH3O)(MeCp)2* + CH3*", "rev-vdW-DF2": [-0.28, 0.63, 6.4, 7.6, 8.4], "r²SCAN+rVV10": [-0.27, 0.65, 6.3, 7.5, 8.3], "optB88-vdW": [-0.16, 0.63, 6.5, 7.6, 8.5], "RPBE": [-0.06, 0.69, 5.8, 7.1, 8.0], "bonds_at_the_saddle": "Hf–C 2.87 Å", "log10_prefactor": 13.2}, {"step": "Hf(CH3O)(MeCp)2(CH3)* → Hf(CH3O)(MeCp)(CH3)* + (MeCp)*", "note": "Its top is the highest of several saddles.", "rev-vdW-DF2": [-1.18, 0.99, 5.1, 6.8, 7.9], "r²SCAN+rVV10": [-1.12, 1.06, 4.3, 6.1, 7.4], "optB88-vdW": [-1.06, 0.94, 5.5, 7.1, 8.3], "RPBE": [-1.05, 1.01, 4.9, 6.6, 7.8], "bonds_at_the_saddle": "Hf–C 3.22 Å", "log10_prefactor": 15.5}, {"step": "Hf(CH3O)(MeCp)2(CH3)* → Hf(CH3O)(MeCp)2(CH3)(g)", "rev-vdW-DF2": [1.9, 1.9, 2.0, 5.3, 7.7], "r²SCAN+rVV10": [2.08, 2.08, 0.1, 3.8, 6.3], "optB88-vdW": [2.05, 2.05, 0.4, 4.1, 6.6], "RPBE": [-0.29, 0.0, 13.0, 13.1, 13.1], "log10_prefactor": 22.1}], "SiCl4*": [{"step": "SiCl4* → SiCl4(g)", "rev-vdW-DF2": [0.64, 0.64, 9.6, 10.6, 11.3], "r²SCAN+rVV10": [0.68, 0.68, 9.2, 10.3, 11.0], "optB88-vdW": [0.73, 0.73, 8.7, 9.8, 10.6], "RPBE": [-0.19, 0.0, 13.0, 13.1, 13.1], "log10_prefactor": 16.2}, {"step": "SiCl4* → SiCl3* + Cl*", "values": "as above"}], "H2*": [{"step": "H2* → H2(g)", "values": "as above"}, {"step": "H2* → 2 H*", "values": "as above"}], "CH3*": [{"step": "CH3* → CH2* + H*", "rev-vdW-DF2": [-0.16, 0.82, 5.8, 7.1, 8.0], "r²SCAN+rVV10": [-0.17, 0.91, 4.8, 6.3, 7.3], "optB88-vdW": [-0.16, 0.85, 5.5, 6.8, 7.8], "RPBE": [-0.04, 0.89, 5.0, 6.4, 7.4], "bonds_at_the_saddle": "C–H 1.71 Å", "log10_prefactor": 14.3}, {"step": "CH3* → CH3(g)", "rev-vdW-DF2": [1.97, 1.97, -3.1, 0.3, 2.7], "r²SCAN+rVV10": [1.85, 1.85, -1.8, 1.4, 3.6], "optB88-vdW": [1.88, 1.88, -2.2, 1.1, 3.4], "RPBE": [1.33, 1.33, 3.6, 5.9, 7.5], "log10_prefactor": 17.6}], "(MeCp)*": [{"step": "(MeCp)* → cyclo[C(CH2)CHCHCHCH]* + H*", "values": "as above"}], "CH3O*": [{"step": "CH3O* → CH3* + O*", "rev-vdW-DF2": [-0.91, 1.31, -0.5, 1.8, 3.5], "r²SCAN+rVV10": [-1.04, 1.29, -0.2, 2.1, 3.7], "optB88-vdW": [-0.85, 1.32, -0.5, 1.8, 3.4], "RPBE": [-0.4, 1.66, -4.2, -1.2, 0.9], "bonds_at_the_saddle": "C–O 1.96 Å", "log10_prefactor": 13.4}, {"step": "CH3O* → HCHO* + H*", "values": "as above"}]}, "the_precursor_alone": {"about": "One dose and purge of the precursor on the clean face at 400 °C, in rev-vdW-DF2's simulation.", "gases_given_off_less_taken_up_per_nm2": {"H2(g)": 5.7, "Hf(CH3O)(MeCp)2(CH3)(g)": -1.1, "CO(g)": 0.28, "CH4(g)": 0.14, "cyclo[C(CH2)CHCHCHCH](g)": 0.015}, "left_on_each_nm2": {"Hf(cyclo[C(CH2)CHCHCHCH])*": 1.1, "CCHC*": 1.1, "O*": 0.79, "CHCHCCHC*": 0.5, "C2*": 0.43, "CCHCC*": 0.35}, "one_of_its_routes": "Hf(CH3O)(MeCp)2(CH3)(g) → Hf(cyclo[C(CH2)CHCHCHCH])* + CHCHCCHC* + 2/3 CCHC* + 31/6 H2(g) + 1/2 C2* + O*", "steps": [{"step": "Hf(CH3O)(MeCp)2(CH3)(g) → Hf(CH3O)(MeCp)2(CH3)*", "values": "as above"}, {"step": "Hf(CH3O)(MeCp)2(CH3)* → Hf(MeCp)2(CH3)* + CH3O*", "values": "as above"}, {"step": "Hf(MeCp)2(CH3)* → Hf(MeCp)(CH3)* + (MeCp)*", "values": "as above"}, {"step": "(MeCp)* → cyclo[C(CH2)CHCHCHCH]* + H*", "values": "as above"}, {"step": "cyclo[C(CH2)CHCHCHCH]* → cyclo[C(CH)CHCHCHCH]* + H*", "rev-vdW-DF2": [0.43, 1.11, 2.5, 4.4, 5.6], "r²SCAN+rVV10": [0.44, 1.18, 1.8, 3.7, 5.1], "optB88-vdW": [0.49, 1.2, 1.6, 3.6, 5.0], "RPBE": [0.7, 1.33, 0.2, 2.4, 4.0], "bonds_at_the_saddle": "C–H 1.60 Å", "log10_prefactor": 14.1}, {"step": "cyclo[C(CH)CHCHCHCH]* → cyclo[C(C)CHCHCHCH]* + H*", "rev-vdW-DF2": [0.24, 0.8, 5.8, 7.0, 8.0], "r²SCAN+rVV10": [0.26, 0.87, 5.0, 6.4, 7.4], "optB88-vdW": [0.23, 0.83, 5.5, 6.8, 7.8], "RPBE": [0.3, 0.86, 5.2, 6.6, 7.6], "bonds_at_the_saddle": "C–H 1.67 Å", "log10_prefactor": 14.1}, {"step": "cyclo[C(C)CHCHCHCH]* → CHCHC(C)CHCH*", "rev-vdW-DF2": [0.5, 1.36, 0.1, 2.4, 4.0], "r²SCAN+rVV10": [0.45, 1.39, -0.2, 2.1, 3.8], "optB88-vdW": [0.57, 1.47, -1.0, 1.4, 3.2], "RPBE": [0.75, 1.65, -2.9, -0.1, 1.9], "bonds_at_the_saddle": "C–C 2.21 Å", "log10_prefactor": 14.3}, {"step": "CHCHC(C)CHCH* → CHCHCCHCH* + C*", "rev-vdW-DF2": [0.15, 0.8, 4.9, 6.3, 7.4], "r²SCAN+rVV10": [0.25, 0.93, 3.5, 5.2, 6.4], "optB88-vdW": [0.07, 0.76, 5.3, 6.7, 7.7], "RPBE": [0.37, 0.92, 3.6, 5.3, 6.5], "bonds_at_the_saddle": "C–C 1.84 Å", "log10_prefactor": 13.4}, {"step": "CHCHCCHCH* → CHCHCCHC* + H*", "rev-vdW-DF2": [0.15, 0.97, 3.9, 5.5, 6.7], "r²SCAN+rVV10": [0.18, 1.02, 3.4, 5.1, 6.3], "optB88-vdW": [0.18, 1.04, 3.3, 5.0, 6.2], "RPBE": [0.18, 1.05, 3.1, 4.8, 6.0], "bonds_at_the_saddle": "C–H 1.68 Å", "log10_prefactor": 14.1}, {"step": "2 C* → C2*", "times": "1/2", "rev-vdW-DF2": [-0.84, 0.83, 4.7, 6.2, 7.3], "r²SCAN+rVV10": [-1.08, 0.84, 4.5, 6.1, 7.2], "optB88-vdW": [-0.7, 0.85, 4.5, 6.1, 7.1], "RPBE": [-1.08, 0.67, 6.4, 7.6, 8.4], "bonds_at_the_saddle": "C–C 2.42 Å", "log10_prefactor": 13.5}, {"step": "Hf(MeCp)(CH3)* + CH3O* → Hf(CH3O)(MeCp)(CH3)*", "rev-vdW-DF2": [-0.6, 0.68, 4.4, 5.7, 6.5], "r²SCAN+rVV10": [-0.71, 0.7, 4.2, 5.4, 6.3], "optB88-vdW": [-0.64, 0.68, 4.4, 5.6, 6.5], "RPBE": [-0.25, 1.09, 0.1, 2.0, 3.4], "bonds_at_the_saddle": "Hf–O 3.09 Å", "log10_prefactor": 11.6}, {"step": "Hf(CH3O)(MeCp)(CH3)* → Hf(CH3O)(MeCp)* + CH3*", "rev-vdW-DF2": [0.54, 0.9, 3.5, 5.1, 6.3], "r²SCAN+rVV10": [0.62, 1.02, 2.2, 4.1, 5.4], "optB88-vdW": [0.64, 0.94, 3.1, 4.8, 6.0], "RPBE": [0.54, 0.98, 2.6, 4.4, 5.7], "bonds_at_the_saddle": "Hf–C 3.27 Å", "log10_prefactor": 13.1}, {"step": "Hf(CH3O)(MeCp)* → Hf(MeCp)* + CH3O*", "rev-vdW-DF2": [1.05, 1.7, -4.9, -1.7, 0.6], "r²SCAN+rVV10": [1.22, 1.9, -6.9, -3.4, -0.9], "optB88-vdW": [1.05, 1.68, -4.6, -1.4, 0.8], "RPBE": [0.77, 1.55, -3.2, -0.3, 1.7], "bonds_at_the_saddle": "Hf–O 4.12 Å", "log10_prefactor": 13.3}, {"step": "Hf(MeCp)* → Hf(cyclo[C(CH2)CHCHCHCH])* + H*", "values": "as above"}, {"step": "CH3O* → CH3* + O*", "values": "as above"}, {"step": "CH3* → CH2* + H*", "times": "2", "values": "as above"}, {"step": "CH2* → CH* + H*", "times": "2", "rev-vdW-DF2": [0.26, 0.97, 3.9, 5.5, 6.6], "r²SCAN+rVV10": [0.28, 1.06, 2.9, 4.7, 6.0], "optB88-vdW": [0.25, 1.0, 3.5, 5.2, 6.4], "RPBE": [0.31, 0.99, 3.6, 5.3, 6.5], "bonds_at_the_saddle": "C–H 1.73 Å", "log10_prefactor": 14.0}, {"step": "2 CH* → C2H2*", "times": "2/3", "rev-vdW-DF2": [-0.03, 1.25, -0.3, 2.0, 3.6], "r²SCAN+rVV10": [0.04, 1.36, -1.5, 1.1, 2.8], "optB88-vdW": [0.06, 1.3, -0.9, 1.5, 3.2], "RPBE": [0.01, 1.3, -0.9, 1.6, 3.3], "bonds_at_the_saddle": "C–C 2.31 Å", "log10_prefactor": 13.0}, {"step": "C2H2* → CHC* + H*", "times": "2/3", "rev-vdW-DF2": [0.55, 1.28, 1.8, 3.9, 5.4], "r²SCAN+rVV10": [0.55, 1.44, 0.1, 2.5, 4.2], "optB88-vdW": [0.54, 1.22, 2.5, 4.5, 5.9], "RPBE": [0.58, 1.33, 1.2, 3.4, 5.0], "bonds_at_the_saddle": "C–H 2.06 Å", "log10_prefactor": 15.2}, {"step": "CHC* + CH* → CHCHC*", "times": "2/3", "rev-vdW-DF2": [-0.7, 0.97, 2.8, 4.6, 5.9], "r²SCAN+rVV10": [-0.64, 1.12, 1.2, 3.3, 4.8], "optB88-vdW": [-0.69, 0.97, 2.8, 4.6, 5.9], "RPBE": [-0.67, 0.95, 3.0, 4.8, 6.1], "bonds_at_the_saddle": "C–C 2.09 Å", "log10_prefactor": 13.2}, {"step": "CHCHC* → CCHC* + H*", "times": "2/3", "rev-vdW-DF2": [0.61, 1.24, 1.4, 3.4, 4.9], "r²SCAN+rVV10": [0.67, 1.32, 0.6, 2.8, 4.4], "optB88-vdW": [0.61, 1.28, 0.9, 3.1, 4.6], "RPBE": [0.65, 1.25, 1.3, 3.4, 4.9], "bonds_at_the_saddle": "C–H 1.62 Å", "log10_prefactor": 14.4}, {"step": "2 H* → H2*", "times": "31/6", "values": "as above"}, {"step": "H2* → H2(g)", "times": "31/6", "values": "as above"}]}, "by_thermodynamics": {"about": "Each reactant's most favourable overall reaction by itself or with the film, whatever its rate, among the calculated solids and this network's gases, by rev-vdW-DF2's free energy at 300 °C.", "Hf(CH3O)(MeCp)2(CH3)": {"reaction": "27 HfSi(s) + Hf(CH3O)(MeCp)2(CH3)(g) → 27/2 HfSi2(s) + 1/2 HfO2(s) + 14 HfC(s) + 10 H2(g)", "electronic energy, and free energy at 200, 300 and 400 °C with each gas at 1 bar, in eV": {"rev-vdW-DF2": [-8.3, -15.6, -16.57, -17.59], "r²SCAN+rVV10": [-7.45, -14.75, -15.72, -16.74], "optB88-vdW": [-9.36, -16.67, -17.63, -18.65], "RPBE": [-2.41, -9.72, -10.68, -11.7]}, "agreement": "The functionals agree on the sign at 300 °C, where they differ by up to 6.95 eV, or 46% of its mean size."}, "SiCl4": {"reaction": "3 HfSi(s) + SiCl4(g) → 2 HfSi2(s) + HfCl4(g)", "electronic energy, and free energy at 200, 300 and 400 °C with each gas at 1 bar, in eV": {"rev-vdW-DF2": [-1.18, -1.35, -1.38, -1.42], "r²SCAN+rVV10": [-0.95, -1.13, -1.16, -1.19], "optB88-vdW": [-1.26, -1.44, -1.47, -1.5], "RPBE": [-1.27, -1.44, -1.47, -1.51]}, "agreement": "The functionals agree on the sign at 300 °C, where they differ by up to 0.31 eV, or 23% of its mean size."}, "H2": "none"}, "decomposition_in_the_gas": {"method": "Single points in Gaussian bases in our DFT code, on PBE0-D3(BJ) structures, for the single steps that a search with the learned potential OrbMol-v2 found likeliest. Saddles have transition-state theory's rates, and bonds that break without one a ceiling, from rejoining at every collision. The rates are for 10 Pa of the vapour in 100 Pa of N2, and are forward ones alone, so less is lost where the products rejoin. Surfaces, chains and routes of several steps aren't counted, and can be far faster. Against 5 measured rates of silanes' and aluminium alkyls' eliminations at high pressure, the rates were off by a mean factor of 18.1 in ωB97M-V, 19.8 in PBE0-D3(BJ) and 86.0 in r²SCAN-D4. As free-energy barriers, in ωB97M-V, 8 differences between them of over 0.2 eV (0.68 on average) were 29% off, and 100% had the right sign. So ωB97M-V missed our pass mark (tenfold, with differences under 50% off and 85% right in sign). No transition metal's rate was checked, nor the slowing at low pressure. These rates aren't in the simulation.", "Hf(CH3O)(MeCp)2(CH3)": {"fastest_at_400_°C": "Hf(CH3O)(MeCp)2(CH3) → Hf(HCHO)(MeCp)2 + CH4", "log10 of the calculated channels' forward rate per second at 200, 300 and 400 °C": {"ωB97M-V": [-6.5, -3.2, -0.9], "PBE0-D3(BJ)": [-4.5, -1.6, 0.5], "r²SCAN-D4": [-4.0, -1.2, 0.8], "ωB97M(2)": [-5.5, -2.4, -0.2]}}, "SiCl4": {"fastest_at_400_°C": "SiCl4 → SiCl3 + Cl", "log10 of a ceiling on the calculated channels' forward rate per second at 200, 300 and 400 °C": {"ωB97M-V": [-33.7, -25.2, -19.3], "PBE0-D3(BJ)": [-31.8, -23.6, -18.0], "r²SCAN-D4": [-31.6, -23.5, -17.9], "ωB97M(2)": [-33.3, -24.9, -19.1], "CCSD(T)": [-32.7, -24.4, -18.6]}}, "H2": {"fastest_at_400_°C": "H2 → 2 H", "log10 of a ceiling on the calculated channels' forward rate per second at 200, 300 and 400 °C": {"ωB97M-V": [-39.8, -31.6, -25.8], "PBE0-D3(BJ)": [-38.0, -30.1, -24.5], "r²SCAN-D4": [-39.4, -31.3, -25.6], "ωB97M(2)": [-39.8, -31.6, -25.8], "CCSD(T)": [-40.2, -31.9, -26.1]}}}}, "simulated_growth": {"about": "Simulated every 25 °C. Growth is the metal's atoms a nm² in the last cycle, and counts from 0.15. It's unlimited, as in chemical vapour deposition, if it's over 30 or if a dose of the precursor by itself still deposits over a quarter as much after 200 to 1,900 s of it, on the shared steps, which lack any traps or routes that this cycle's add. That deposit may then still be changing, by tenfold or more. What one reactant deposits otherwise is named at about that share, and etching is a net loss of the metal. Such rates assume an endless supply of gas. Self-limited growth needn't be saturated, since the cycle may clear the residues that stop a reactant by itself. A window is where growth is self-limited, the metal's share of the deposit is within 9 at.% of the film's, the precursor doesn't go on depositing with its residues, and no foreign solid is named. One is named only if it's favoured at the end of every dose (in unlimited growth, of the precursor's), among the elements and the incomplete set of compounds, nearly all binary, that were calculated. The face also has to hold over one atom a nm² of each of its foreign elements, even if only in whole ligands, so a solid may be favoured within a window too. Of several, the one that gains most for each of its atoms is named, though another may be more stable. All four functionals put every checked deposition from a halide, a carbonyl or RuO4 too far uphill, by about half of its enthalpy's mean size, so a lack of growth, or etching, may be false even where they agree.", "doubt": "The precursor's carbon has no sink in the model's main runs, so any that stays shuts the face, and limits the growth by assumption. A lack of deposition by the precursor alone, or a window's upper end, is therefore no sign that it's stable. In the other limit, if its carbon can also become graphite with no barrier, which may be too easy, the precursor alone first goes on depositing at 650 °C in rev-vdW-DF2. Only bare C atoms and chains become graphite, so any other fragments can jam the face, and delay that by over 100 K. ", "rev-vdW-DF2": {"outcomes": {"50 to 150 °C": "no growth of HfSi, with solid C favoured", "175 to 300 °C": "no growth of HfSi, with solid HfC favoured", "325 to 425 °C": "no growth of HfSi, with solid HfO2 favoured", "450 to 550 °C": "no growth of HfSi, with solid HfC favoured", "575 to 625 °C": "etching, with solid HfC favoured", "650 °C": "etching, with solid HfO2 favoured"}, "°C": [100, 150, 200, 250, 300, 350, 400], "Hf in a cycle": [0, 0, 0, 0, 0, 0, 0], "Si in a cycle": [0, 0, 0.032, 0.0054, 0.0062, 0.01, 0.046], "Hf from the precursor alone, with no sink for its carbon": [0, 0, 0, 0, 0, 0, 0], "Hf from the precursor alone, if its residues can form solids, and its carbon graphite, with no barrier": [0, 0, 0, 0, 0, 0, 0], "still_changing_in_the_last_cycle": "225 to 400 and 525 to 575 °C", "C left in broken ligands by its first dose": [5.8, 6.2, 7.4, 7.6, 8.4, 13, 14], "at_400_°C_where_the_cycles_give_no_growth": {"left_on_each_nm2": {"Si*": 15, "Hf(cyclo[C(CH2)CHCHCHCH])*": 2.3, "O*": 1.8}, "most_limiting_step": "The face is still slowly filling with O, of which the doses remove less than they bring."}}, "r²SCAN+rVV10": {"outcomes": {"50 to 150 °C": "no growth of HfSi, with solid C favoured", "175 °C": "no growth of HfSi, with solid HfC favoured", "200 to 650 °C": "no growth of HfSi, with solid HfO2 favoured"}, "°C": [100, 150, 200, 250, 300, 350, 400], "Hf in a cycle": [0, 0, 0, 0, 0, 0, 0], "Si in a cycle": [0, 0, 0, 0, 0, 0.11, 0.011], "Hf from the precursor alone, with no sink for its carbon": [0, 0, 0, 0, 0, 0, 0], "Hf from the precursor alone, if its residues can form solids, and its carbon graphite, with no barrier": [0, 0, 0, 0, 0, 0, 0], "still_changing_in_the_last_cycle": "350 to 475 and 650 °C", "C left in broken ligands by its first dose": [4.0, 6.2, 6.4, 7.4, 7.5, 7.8, 11], "at_400_°C_where_the_cycles_give_no_growth": {"left_on_each_nm2": {"Si*": 15, "Hf(cyclo[C(CH2)CHCHCHCH])*": 2.3, "O*": 2.2}, "most_limiting_step": "The face is still slowly filling with C and O, of which the doses remove less than they bring."}}, "optB88-vdW": {"outcomes": {"50 °C": "no growth of HfSi, with solid HfC favoured", "75 to 175 °C": "no growth of HfSi, with solid C favoured", "200 °C": "no growth of HfSi, with solid HfC favoured", "225 to 275 °C": "no growth of HfSi, with solid HfO2 favoured", "300 °C": "no growth of HfSi, with solid HfC favoured", "325 to 550 °C": "no growth of HfSi, with solid HfO2 favoured", "575 to 650 °C": "etching, with solid HfO2 favoured"}, "°C": [100, 150, 200, 250, 300, 350, 400], "Hf in a cycle": [0, 0, 0, 0, 0, 0, 0], "Si in a cycle": [0, 0, 0.0091, 0.05, 0.0091, 0.016, 0], "Hf from the precursor alone, with no sink for its carbon": [0, 0, 0, 0, 0, 0, 0], "Hf from the precursor alone, if its residues can form solids, and its carbon graphite, with no barrier": [0, 0, 0, 0, 0, 0, 0], "still_changing_in_the_last_cycle": "250 to 350 and 500 to 550 °C", "C left in broken ligands by its first dose": [2.7, 4.1, 4.5, 5.8, 7.5, 12, 15], "at_400_°C_where_the_cycles_give_no_growth": {"left_on_each_nm2": {"Cl*": 3.4, "O*": 2.2, "Hf(cyclo[C(CH2)CHCHCHCH])*": 2.2, "Si*": 0.27}, "most_limiting_step": "The face is still slowly filling with O, of which the doses remove less than they bring."}}, "RPBE": {"outcomes": {"50 to 650 °C": "no growth of HfSi"}, "°C": [100, 150, 200, 250, 300, 350, 400], "Hf in a cycle": [0, 0, 0, 0, 0, 0, 0], "Si in a cycle": [0, 0, 0, 0, 0, 0, 0], "Hf from the precursor alone, with no sink for its carbon": [0, 0, 0, 0, 0, 0, 0], "Hf from the precursor alone, if its residues can form solids, and its carbon graphite, with no barrier": [0, 0, 0, 0, 0, 0, 0], "C left in broken ligands by its first dose": [0, 0, 0, 0, 0, 0, 0], "at_400_°C_where_the_cycles_give_no_growth": {"left_on_each_nm2": {"Si*": 2.4}}}, "rev-vdW-DF2, if every adsorbate crowds every other": {"50 °C": "no growth of HfSi, with solid HfC favoured", "75 to 125 °C": "no growth of HfSi, with solid C favoured", "150 to 325 °C": "no growth of HfSi, with solid HfC favoured", "350 to 475 °C": "no growth of HfSi, with solid HfO2 favoured", "500 to 625 °C": "no growth of HfSi, with solid HfC favoured", "650 °C": "no growth of HfSi, with solid HfO2 favoured"}, "rev-vdW-DF2, if a metal atom can join or leave the film with one halogen, as at a kink": {"50 to 150 °C": "no growth of HfSi, with solid C favoured", "175 to 300 °C": "no growth of HfSi, with solid HfC favoured", "325 to 400 °C": "no growth of HfSi, with solid HfO2 favoured", "425 °C": "no growth of HfSi, with solid HfO2 favoured; a dose converts or removes nearly all of the main solid within reach, so the amounts may depend on that assumed depth", "450 to 475 °C": "etching, with solid HfO2 favoured; a dose converts or removes nearly all of the main solid within reach, so the amounts may depend on that assumed depth", "500 to 575 °C": "etching, with solid HfC favoured; a dose converts or removes nearly all of the main solid within reach, so the amounts may depend on that assumed depth", "600 to 625 °C": "etching, with solid C favoured; a dose converts or removes nearly all of the main solid within reach, so the amounts may depend on that assumed depth", "650 °C": "etching, with solid HfO2 favoured; a dose converts or removes nearly all of the main solid within reach, so the amounts may depend on that assumed depth"}}, "one_simulated_cycle": {"about": "Cycle 100 of rev-vdW-DF2's simulation at 400 °C, on each nm². Only the largest amounts are given.", "doses": [{"dose": "Hf(CH3O)(MeCp)2(CH3)", "gases_given_off_less_taken_up": {}, "left_after_its_purge": {"Si*": 15, "Hf(cyclo[C(CH2)CHCHCHCH])*": 2.3, "O*": 1.8}, "change_in_solids": {}}, {"dose": "SiCl4", "gases_given_off_less_taken_up": {"SiCl4(g)": -0.39, "SiCl2(g)": 0.34}, "left_after_its_purge": {"Si*": 12, "Hf(cyclo[C(CH2)CHCHCHCH])*": 2.3, "O*": 1.8, "Cl*": 0.91}, "change_in_solids": {"HfSi2(s)": 2.9, "HfSi(s)": -2.9}}, {"dose": "H2", "gases_given_off_less_taken_up": {"HCl(g)": 0.87, "H2(g)": -0.44}, "left_after_its_purge": {"Si*": 15, "Hf(cyclo[C(CH2)CHCHCHCH])*": 2.3, "O*": 1.8}, "change_in_solids": {"HfSi2(s)": -2.9, "HfSi(s)": 2.8}}]}, "simulated_window_up_to_400_°C": {"rev-vdW-DF2": "none", "r²SCAN+rVV10": "none", "optB88-vdW": "none", "RPBE": "none", "agreement": "No functional has one.", "rev-vdW-DF2, if every adsorbate crowds every other": "none", "rev-vdW-DF2, if the steps whose tops weren't found have no barrier": "none", "rev-vdW-DF2, if a metal atom can join or leave the film with one halogen, as at a kink": "none"}}